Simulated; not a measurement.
{"formula": "La2YIr4Ge3", "space_group": "P-4m2", "property": "orbital make-up of the electronic states", "method": {"name": "r²SCAN, with Löwdin's projections of the states", "program": "our DFT code", "known_error": "In our tests on 61 crystals, our DFT code and VASP agreed within 0.05 eV on a centre and 1 point on a share nine times in ten, but another choice of orbitals often changes a share by 10 to 60% of itself, and typically moves a centre by 0.1 eV, or by 0.3 for an early metal's d and 0.7 for a metal's p."}, "notes": ["Our DFT code projects the states on free atoms' orbitals, made orthogonal by Löwdin's method, and our own script averages over energy, so counts and shares are approximate.", "A shell's centre is the mean energy of the middle 80% of its filled states, over all its element's atoms, and its marks are the means around their 10% and 90% points. Its count includes its share of the bonds, so a formally empty shell has one too.", "Energies are from the Fermi level, and states are counted down to −12 eV, or −17 for La 5d, Y 4d, Ge 4s and Ge 4p. A shell may have gaps between its marks, so its centre is a mean and needn't be a level. Weight in a distant band can pull a mark far out, and the centre too.", "Densities of states are of both spins, and are converged to about 5%, except beside narrow peaks and in dips. Those at the Fermi level are averaged over about 0.1 eV, so beside a steep edge they take in its tail.", "The rest of the states lies in shells that aren't named, such as most elements' outer s, or in no orbital, as between the atoms. Most metals' empty p shells aren't projected on, so their neighbours' counts and shares take in part of that weight.", "The d shells of La and Y are wide enough to take in part of the neighbours' states, so their weight in the filled states and at the Fermi level can be too high.", "The f shell of La is empty in the free atom, so its count is mixed in from other states, and its weight in the filled states and at the Fermi level depends much on the projection.", "These states are calculated without spin–orbit coupling, which would split Ir 5d."], "values": {"filled_shells": {"La 5d": {"electrons_per_atom": 2.0, "centre_eV": -2.77, "lower_mark_eV": -7.2, "upper_mark_eV": -0.3}, "La 4f": {"electrons_per_atom": 0.2, "centre_eV": -2.05, "lower_mark_eV": -4.4, "upper_mark_eV": -0.3}, "Y 4d": {"electrons_per_atom": 2.2, "centre_eV": -2.8, "lower_mark_eV": -6.7, "upper_mark_eV": -0.4}, "Ir 5d": {"electrons_per_atom": 8.1, "centre_eV": -2.79, "lower_mark_eV": -4.8, "upper_mark_eV": -1.3}, "Ge 4s": {"electrons_per_atom": 1.4, "centre_eV": -9.38, "lower_mark_eV": -10.5, "upper_mark_eV": -4.6}, "Ge 4p": {"electrons_per_atom": 2.8, "centre_eV": -3.7, "lower_mark_eV": -5.8, "upper_mark_eV": -0.8}}, "states_at_the_fermi_level_per_eV_per_atom": 0.46, "mean_states_per_eV_per_atom_in_ranges_from_the_fermi_level": {"−1.5 to 0 eV": 0.51, "−0.3 to 0 eV": 0.61, "0 to 0.3 eV": 0.41, "0 to 1.5 eV": 0.57}, "shares_at_the_fermi_level_percent": {"Ir 5d": 28, "La 5d": 23, "Ge 4p": 21, "Y 4d": 11, "La 4f": 3, "Ge 4s": 2, "the rest": 11}, "states_at_the_fermi_level_per_eV_per_atom_of_its_element": {"La 5d": 0.54, "La 4f": 0.074, "Y 4d": 0.52, "Ir 5d": 0.33, "Ge 4s": 0.032, "Ge 4p": 0.32}}, "structure": {"cell": {"a": 4.215, "c": 11.218}, "sites": [["La", "2g", 0, 0.5, 0.2666], ["Y", "1a", 0, 0, 0], ["Ir", "1c", 0.5, 0.5, 0.5], ["Ir", "1d", 0, 0, 0.5], ["Ir", "2g", 0, 0.5, 0.84], ["Ge", "1b", 0.5, 0.5, 0], ["Ge", "2g", 0, 0.5, 0.6191]], "relaxed_in": "r²SCAN", "starting_structure": "a calculated one from the Alexandria database"}, "ground_state": {"method": "r²SCAN", "program": "our DFT code", "energy_above_hull_meV_per_atom": 57, "magnetic_order": "none"}, "notes_on_the_results": {"notes": ["Within 1.5 eV of the Fermi level the density of states, per eV and atom and averaged over about 0.1 eV, is highest (1.06) at +1.10 eV. It stays above half of that from +0.78 to +1.33 eV. Within 1.5 eV of the Fermi level it is lowest (0.36) at −1.10 eV."]}, "run_times": {"this_property": ["Our DFT code, r²SCAN single point with density of states (10 atoms, 324 k-points, 1,536-point k-mesh for the density of states): 37 s on 16 vCPUs (AMD EPYC)."]}}